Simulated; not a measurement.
{"formula": "Na2OsBr6", "space_group": "P2_1/c", "property": "band gap", "method": {"name": "HSE06, without phonons or spin–orbit coupling", "program": "dft", "known_error": "In our one test on a magnet of a 4d or 5d metal HSE06's gap was about 2 eV wider than the measured one, and in 44 magnetic insulators of 3d metals it missed by 0.7 eV on average."}, "notes": ["Whether the gap is direct is judged in the zone of the magnetic cell, which is twice as large as the crystal's primitive cell and folds its bands.", "Spin–orbit coupling, which is left out, may change this gap.", "The remaining notes are on the crystal's structure and ground state.", "The magnetic orders were compared without spin–orbit coupling, which is strong on Os, and can change which is lowest.", "r²SCAN+rVV10 can choose the wrong magnetic order, or give one to a crystal that really has none."], "caution": "The crystal's structure or ground state is in some doubt; see the notes after the results.", "structure": {"cell": {"a": 6.8, "b": 7.118, "c": 11.806, "beta": 122.62}, "sites": [["Na", "4e", 0.3045, 0.1004, 0.7681], ["Os", "2a", 0, 0, 0], ["Br", "4e", 0.1163, 0.0207, 0.2399], ["Br", "4e", 0.2227, 0.7039, 0.0506], ["Br", "4e", 0.3551, 0.1879, 0.0571]], "relaxed_in": "r²SCAN+rVV10", "starting_structure": "a calculated one from the Alexandria database"}, "values": {"band_gap_eV": 1.52, "gap_type": "indirect, but nearly direct", "least_direct_gap_eV": 1.54, "band_gap_with_spin_orbit_eV": null}, "ground_state": {"method": "r²SCAN+rVV10", "program": "dft", "energy_above_hull_meV_per_atom": 7, "band_gap_eV": 0.46, "band_gap_with_spin_orbit_eV": 0.44, "magnetic_order": "antiferromagnetic"}, "notes_on_the_results": {"notes": ["HSE06 with spin–orbit coupling isn't set up here for magnets. The change that the coupling makes in r²SCAN+rVV10 would leave a gap of 1.50 eV, but what it does to this partly filled shell there needn't hold in HSE06.", "The remaining notes are on the crystal's structure and ground state.", "By the formula's charges, its Os has four 5d electrons, and in an octahedron spin–orbit coupling usually leaves such an ion with no moment (J = 0). So the real crystal may well have no moments on Os, and no order of them. In our tests K₂OsBr₆ and Ba₂YIrO₆ kept their moments even with the coupling, though both are really non-magnetic (Warzanowski et al., doi:10.1103/PhysRevB.108.125120, 2023; and Hammerath et al., arXiv:1707.06027, 2017)."]}, "run_times": {"this_property": ["HSE06 single point with band energies (36 atoms, 6 k-points, bands at 8 k-points, spin-polarised): 3.6 min on 32 vCPUs (Intel Xeon)."]}}